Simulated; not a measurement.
{"material": "amorphous Ge₄₄S₂₃Te₂₂Se₁₁", "family": "selector and phase-change alloys", "design": {"base": "Ge", "second": "Te", "second_percent": 22, "third": "S", "third_percent": 23, "fourth": "Se", "fourth_percent": 11}, "nominal_atomic_percent": {"Ge": 44.0, "S": 23.0, "Se": 11.0, "Te": 22.0}, "method": "A learned potential (a NEP) cooled 6 melts of about 100 atoms (starting temperature 1200 K) at 0.7 K/ps, under 0.3 GPa, and another, PET-MAD, annealed them. r²SCAN+rVV10 then relaxed each glass's atoms and volume at 0 K. The melts were cooled under a load, which was chosen to bring six trial glasses near their measured densities. So fast a quench leaves more disorder than a real glass has, and the composition may really crystallise or unmix. The cells were relaxed in r²SCAN+rVV10 at one k-point, without spin, first by VASP and then more tightly by our DFT code, which moved a cell's atoms by up to 0.46 Å. The density, the neighbours, the spectrum and HSE06's levels are our DFT code's, of the cells as it left them. The moduli, the formation energy and any dielectric constant are VASP's, of the cells as VASP had left them. A cell counts as relaxed if no force is over 0.15 eV/Å. A learned potential proposes how the ions follow a strain or a field, and directions in which it slides are pinned. That can leave one cell's modulus a fifth too high. The moduli are Voigt's averages, an upper bound. Neighbours are counted within 0.4 Å of the sum of their covalent radii but not across four-membered rings, and their means are over the atoms. The mean bond length averages each kind of bond's median. The formation energy is from the elements' crystals and molecules, whose runs had their own cutoff and k-meshes, with no correction. The electrons' responses are plain r²SCAN's. The spectrum is our DFT code's, of independent electrons on a 2×2×2 mesh, with the empty bands raised by HSE06's shift. Tauc's line is fitted where α is 100,000 to 400,000 per cm. The index is at 1550 nm, from that spectrum alone. The index leaves out the defects' absorption, below the Tauc gap or under 0.25 eV in r²SCAN. From that cut up to the foot of the range of Tauc's fit, or to 0.2 eV above the cut if that is higher, ε₂ is capped by a curve of Tauc's form, (1 − cut/E)², which is scaled to meet the spectrum there, so that ε₂ falls to zero with no step. That shape is a choice. The index's standard error holds the cut and the cap still. A nearly gapless cell's index can be a fifth from the others'. In plain r²SCAN the mean gap of the cells is 0.56 eV at Γ, but 0.41 eV on the spectrum's mesh, so a gap at Γ can overstate a cell's band gap.", "check_against_measurements": {"summary": "Against measurements on chalcogenide films and glasses, this method's mean error, and its root-mean-square error in a change, were: density 3% low and 4% (32 cases, and 1 with no value); Young's modulus 14% low and 20% (32 cases); index 7% high and 11% (18 cases); dielectric constant κ 4% high and 24% (8 cases, and 2 with no value); Tauc gap 22% low and 29% (27 cases). Over amorphous materials of all sorts, they were 1% high and 2% for 50 bond lengths, and 1% high and 13% for 53 coordination numbers. Between like materials the Tauc gap did no better than predicting no change. There were too few cases to judge dielectric constant κ. No formation energy or thermal conductivity was compared. The check didn't have the cap on the spectrum, or our DFT code's relaxation, spectra and levels, so the errors with those are untested.", "properties": {"density": {"bar": "met", "least_change_taken_as_resolved": "10%"}, "Young's modulus": {"bar": "missed, with an error in a change of 20%, against a bar of 13% and 44% for predicting no change", "least_change_taken_as_resolved": "22%"}, "refractive index": {"bar": "missed, with an error in a change of 11%, against a bar of 3.5% and 22% for predicting no change", "least_change_taken_as_resolved": "13%"}, "mean bond length": {"bar": "missed, with an error in a change of 2.7% among films, against a bar of 2% and 22% for predicting no change", "least_change_taken_as_resolved": "4%"}, "mean coordination number": {"bar": "missed, with an error in a change of 13% (15% among films), against a bar of 10% and 69% for predicting no change", "least_change_taken_as_resolved": "17%"}}, "failed": {"Tauc gap, between like materials": "an error in a change of 29%, against a bar of 9% and 24% for predicting no change"}}, "density_g_per_cm3": {"mean": 4.545, "standard_error": 0.019, "cells": 6}, "youngs_modulus_gpa": null, "refractive_index": {"mean": 3.482, "standard_error": 0.057, "cells": 6}, "static_dielectric_constant": {"mean": 19.834, "standard_error": 1.025, "cells": 3}, "tauc_gap_ev": {"mean": 0.773, "standard_error": 0.048, "cells": 6}, "mean_coordination": {"mean": 2.85, "standard_error": 0.013, "cells": 6}, "mean_bond_length_angstrom": {"mean": 2.489, "standard_error": 0.005, "cells": 6}, "formation_energy_ev_per_atom": {"mean": -0.092, "standard_error": 0.003, "cells": 6}, "reuss_lower_bound_on_youngs_modulus_gpa": null, "neighbours": {"Ge": {"Ge": {"number": 0.606, "median_distance_angstrom": 2.556}, "S": {"number": 1.17, "median_distance_angstrom": 2.283}, "Se": {"number": 0.564, "median_distance_angstrom": 2.43}, "Te": {"number": 1.189, "median_distance_angstrom": 2.699}}, "S": {"Ge": {"number": 2.239, "median_distance_angstrom": 2.283}}, "Se": {"Ge": {"number": 2.258, "median_distance_angstrom": 2.43}}, "Te": {"Ge": {"number": 2.379, "median_distance_angstrom": 2.699}, "Te": {"number": 0.045, "median_distance_angstrom": 2.743}}}, "spectrum": {"note": "Near and below the gap it includes the defect states that so fast a quench leaves. There one cell's transition can dominate, and so coarse a mesh can exaggerate it.", "photon_energy_ev": [0.3, 0.8, 1.3, 1.8, 2.3, 2.8, 3.3, 3.8], "epsilon_2": [0.0, 1.192, 3.31, 5.71, 7.441, 9.046, 10.294, 11.126]}, "each_cells_hse06_gap_between_levels_at_gamma_ev": [0.91, 0.86, 0.861, 0.766, 0.691, 1.003], "hse06_shift_of_the_spectrum_ev": 0.357, "each_cells_refractive_index": [3.659, 3.572, 3.359, 3.493, 3.517, 3.278], "notes_on_the_results": {"why_null": "Values of youngs_modulus_gpa and reuss_lower_bound_on_youngs_modulus_gpa that aren't known to be sound are left out.", "remarks": ["Cell 1 gave no response to a field. As VASP had left it, its gap in r²SCAN is under 0.25 eV, which is too narrow for a finite field.", "HSE06's highest filled and lowest empty levels at Γ may be a defect's.", "HSE06's shift is how much further apart it puts the six levels on each side of the gap, on average, than r²SCAN does.", "Tauc's line is fitted to the cells' mean r²SCAN spectrum of independent electrons, raised by HSE06's shift, where α is 100,000 to 400,000 cm⁻¹.", "The cells that have a spectrum have a mean density of 4.545 g/cm³.", "These cells' mean spectrum absorbs at the index's wavelength (α is about 10,000 cm⁻¹, before any cap), so that figure is the real part.", "The index depends on the place and the shape of its cut. With a linear ramp from 0.2 eV below the cut to 0.2 eV above it, in place of the cap, it would be 3.611."]}, "run_times": ["melt and quench on a learned NEP in LAMMPS, and an anneal on PET-MAD-S 1.6, 6 runs (100 atoms): 1,061 to 1,285 s each on 4 vCPUs (AMD EPYC).", "r²SCAN+rVV10 relaxation in our DFT code, 6 runs (100 atoms): 88 to 217 s each on 8 vCPUs (AMD EPYC, Intel Xeon).", "r²SCAN optical spectrum and HSE06 levels in our DFT code, 6 runs (100 atoms): 128 to 217 s each on 16 vCPUs (AMD EPYC, Intel Xeon)."]}